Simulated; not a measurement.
{"formula": "BiAlS3", "space_group": "P2_1/c", "property": "lattice thermal conductivity", "of": {"temperature_K": 300}, "method": {"name": "the phonons' Boltzmann equation with three-phonon, four-phonon and isotope scattering, and wave-like tunnelling between branches, on forces from r²SCAN+rVV10", "program": "The DFT code, phono3py 4.13 and FourPhonon 1.3, with our own scripts for the force constants", "known_error": "In our test of r²SCAN near 300 K on 44 crystals that are bonded in three dimensions, it lay typically 13% above single crystals' measured values and 50% above polycrystals', and one in ten was off by a factor of 2."}, "notes": ["The crystal is taken as perfectly ordered, and any mixing of its elements on one kind of site, as in a solid solution, would usually lower the conductivity, and greatly if their masses differ widely.", "The conductivity is a mean over directions, for the perfect lattice as it is at 0 K, whether or not that survives to this temperature.", "The force constants were fitted to the forces in 70 randomly displaced supercells, with Born charges found by perturbation theory with r²SCAN.", "The strongest bonds set the cubic forces' share, which says little of a loosely held atom.", "The carriers' medians are weighted by the heat that each mode carries, and that of the free path needn't be the product of the other two. These medians follow whichever modes still carry the heat, so more scattering can raise them.", "The carriers' speed along a direction is only its part that way, and the figures that name no direction are of the mean.", "Branches are counted from the lowest at each wavevector.", "The phonons' mesh has 315 wavevectors, and a listed mode's share of the heat is that of all its equivalent wavevectors together. The modes nearest Γ also stand for the longer waves that the mesh misses, so their shares, and those of the lowest frequencies, depend on the mesh.", "Tunnelling between branches is in the conductivity, and is left out of the shares of the heat and of the medians.", "An element's sites are numbered in the order in which the structure lists them.", "Wavevectors q are in the reciprocal axes of the conventional cell.", "The vibrations are calculated without spin–orbit coupling, which can shift them with such heavy atoms.", "The remaining notes are on the crystal's structure and ground state.", "Without spin–orbit coupling, the gap in r²SCAN+rVV10 of a compound of Pb, Bi or Po can be far wider than the real one, as it is in PbTe and Bi₂Te₃.", "With spin–orbit coupling a gap in r²SCAN+rVV10 is usually too narrow, so it needn't be nearer the real one than the gap without."], "values": {"conductivity_W_per_m_K": 1.8, "conductivity_by_axis_W_per_m_K": {"a": 1.8, "b": 2.4, "c": 1.2}, "principal_conductivities_W_per_m_K": [1.2, 1.8, 2.4], "isotopically_pure_conductivity_W_per_m_K": 1.8, "conductivity_in_100_nm_grains_W_per_m_K": 1.2, "conductivity_by_axis_within_one_100_nm_grain_W_per_m_K": {"a": 1.2, "b": 1.7, "c": 0.85}, "frequency_below_which_heat_is_carried_in_100_nm_grains_cm-1": {"50%": 36, "90%": 192}, "percent_of_heat_by_the_lowest_three_branches_in_100_nm_grains": 58, "lattice_thermal_diffusivity_mm2_per_s": 1.1, "isochoric_heat_capacity_MJ_per_m3_K": 1.57, "heat_carriers": {"median_free_path_nm": 37, "median_speed_km_per_s": 1.9, "median_lifetime_ps": 20, "percent_of_heat_capacity_that_carries_half_the_heat": 0.59}, "heat_carriers_along_the_best_direction": {"median_speed_km_per_s": 1.4, "median_lifetime_ps": 18, "percent_of_heat_capacity_that_carries_half_the_heat": 0.43}, "heat_carriers_along_the_worst_direction": {"median_speed_km_per_s": 1.3, "median_lifetime_ps": 21, "percent_of_heat_capacity_that_carries_half_the_heat": 0.26}, "frequency_below_which_heat_is_carried_cm-1": {"50%": 29, "90%": 119}, "percent_of_heat_by_frequency_cm-1": {"0 to 25": 43, "25 to 50": 35, "50 to 75": 8, "75 to 100": 3, "100 to 125": 2, "125 to 150": 2, "150 to 175": 1, "175 to 200": 1, "200 to 225": 1, "over 225": 5}, "percent_of_heat_by_branch": {"1": 23, "2": 31, "3": 17, "4": 5, "5": 3, "6": 2, "7 to 60": 19}, "modes_that_carry_the_most_heat": [{"branch": 2, "at": "q = (0, 1/9, 0)", "equivalent_wavevectors": 2, "frequency_cm-1": 14, "speed_km_per_s": 2.4, "lifetime_ps": 120, "percent_of_heat": 4.2}, {"branch": 2, "at": "q = (0, 0, 1/5)", "equivalent_wavevectors": 2, "frequency_cm-1": 17, "speed_km_per_s": 2.3, "lifetime_ps": 110, "percent_of_heat": 3.8}, {"branch": 3, "at": "q = (0, 1/9, 0)", "equivalent_wavevectors": 2, "frequency_cm-1": 24, "speed_km_per_s": 3.5, "lifetime_ps": 39, "percent_of_heat": 3.0}, {"branch": 3, "at": "q = (1/7, 0, 0)", "equivalent_wavevectors": 2, "frequency_cm-1": 23, "speed_km_per_s": 3.3, "lifetime_ps": 42, "percent_of_heat": 2.9}, {"branch": 2, "at": "q = (1/7, 1/9, 0)", "equivalent_wavevectors": 4, "frequency_cm-1": 20, "speed_km_per_s": 2.1, "lifetime_ps": 54, "percent_of_heat": 2.5}, {"branch": 2, "at": "q = (1/7, 1/9, −1/5)", "equivalent_wavevectors": 4, "frequency_cm-1": 20, "speed_km_per_s": 2.2, "lifetime_ps": 43, "percent_of_heat": 2.4}, {"branch": 2, "at": "q = (1/7, 0, 0)", "equivalent_wavevectors": 2, "frequency_cm-1": 15, "speed_km_per_s": 2.3, "lifetime_ps": 72, "percent_of_heat": 2.3}, {"branch": 1, "at": "q = (1/7, 1/9, 0)", "equivalent_wavevectors": 4, "frequency_cm-1": 16, "speed_km_per_s": 2.0, "lifetime_ps": 55, "percent_of_heat": 2.3}], "heat_capacity_weighted_anharmonic_linewidth_percent_of_frequency": 2.6, "cubic_forces_at_classical_thermal_displacements_percent_of_harmonic": 17, "four_phonon_percent_of_heat_carrying_phonons_scattering": 7, "tunnelling_percent_of_conductivity": 11}, "structure": {"cell": {"a": 8.259, "b": 6.113, "c": 10.241, "beta": 113.94}, "sites": [["Bi", "4e", 0.2001, 0.2395, 0.2179], ["Al", "4e", 0.4157, 0.736, 0.9403], ["S", "4e", 0.1366, 0.6571, 0.7703], ["S", "4e", 0.3059, 0.0842, 0.9775], ["S", "4e", 0.4667, 0.5604, 0.1517]], "relaxed_in": "r²SCAN+rVV10", "starting_structure": "a calculated one from the Alexandria database"}, "ground_state": {"method": "r²SCAN+rVV10", "program": "dft", "energy_above_hull_meV_per_atom": 51, "magnetic_order": "none"}, "notes_on_the_results": {"notes": ["The direction of the lowest principal value lies 5° from the normal to a and b.", "The conductivity would be 7% higher without four-phonon scattering, and unchanged in the relaxation-time approximation.", "Our own correction for the longest sound waves, which phono3py's mesh samples poorly, gives 15% of the conductivity.", "The grains' walls are taken to scatter every phonon. The conductivity in grains includes 0.20 W/(m K) of tunnelling, which was calculated again with the walls' scattering added to the modes' widths. The values by axis within one grain include tunnelling.", "Tunnelling isn't calculated again for the mean values without four-phonon scattering and with one isotope of each element, but is held at 0.20 W/(m K).", "By the fitted force constants, the lowest optical mode at Γ is 32 cm⁻¹, moving the atoms mostly along a, with 85% of its kinetic energy on Bi and 14% on S (11% on S1); and the lowest mode of the waves that double the cell, at q = (1/2, 0, 0), is 24 cm⁻¹, with 56% of its kinetic energy on Bi, 34% on S (14% on S3 and 10% on S1) and 10% on Al. Under 40 cm⁻¹ the fit can be off by tens of cm⁻¹, and can hide a weak instability. A mode can be low because its atoms are heavy, so these shares needn't show which atom is held most loosely.", "A separate calculation of its harmonic spectrum, by frozen waves, found no imaginary mode at its own wavevectors."]}, "run_times": {"this_property": ["Drawing of randomly displaced supercells: 2 s on 4 vCPUs (AMD EPYC).", "r²SCAN+rVV10 single point, 74 runs: from 11 s (60 atoms, 2×2×2 k-mesh) to 33 s (100 atoms, 9 k-points) on 16 vCPUs (AMD EPYC), summing to 23 min.", "r²SCAN DFPT permittivity and Born charges with their ground state (20 atoms, 36 k-points, further k-points of its own for the field's response): 25 s on 16 vCPUs (AMD EPYC).", "phono3py and FourPhonon, phonon Boltzmann transport with three-phonon scattering and randomly sampled four-phonon processes, after a fit of force constants to given forces (20 atoms, 315 three-phonon q-points): 6.5 min on 16 vCPUs (AMD EPYC).", "Together these used 7.9 vCPU-hours."]}}